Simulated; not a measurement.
{"formula": "Cu2WO4", "space_group": "P-1", "property": "spontaneous polarisation and its reversal", "method": {"name": "the symmetry of the structure as r²SCAN relaxed it, within 0.03 Å", "program": "dft", "known_error": "A shallow polar well can be lost in this method, as that of SbSI, a real ferroelectric, was in our tests."}, "notes": ["The values leave out spin–orbit coupling.", "The remaining notes are on the crystal's structure and ground state.", "r²SCAN binds monovalent Cu in oxides too weakly against divalent Cu and the metal, by about 0.1 eV for each Cu atom in our test against measurement. So it makes Cu₂O unstable against CuO and Cu, though the real one is stable.", "r²SCAN puts Cu's and Ag's filled d levels too high, so such a compound's gap is typically 0.8 to 1.5 eV too narrow, and can close."], "caution": "The crystal's structure or ground state is in some doubt; see the notes after the results.", "values": {"spontaneous_polarisation_μC_per_cm2": 0}, "structure": {"cell": {"a": 5.861, "b": 7.891, "c": 8.141, "alpha": 110.18, "beta": 95.09, "gamma": 92.99}, "sites": [["Cu", "1a", 0, 0, 0], ["Cu", "1b", 0, 0, 0.5], ["Cu", "2i", 0.1282, 0.3616, 0.048], ["Cu", "2i", 0.1429, 0.2423, 0.3368], ["Cu", "2i", 0.2192, 0.7041, 0.4012], ["W", "2i", 0.3476, 0.638, 0.7748], ["W", "2i", 0.4913, 0.072, 0.82], ["O", "2i", 0.1342, 0.6644, 0.6026], ["O", "2i", 0.139, 0.5417, 0.8756], ["O", "2i", 0.2494, 0.0651, 0.6695], ["O", "2i", 0.28, 0.8216, 0.2472], ["O", "2i", 0.2921, 0.9226, 0.9488], ["O", "2i", 0.4196, 0.287, 0.0085], ["O", "2i", 0.4341, 0.1735, 0.2867], ["O", "2i", 0.4891, 0.4537, 0.6582]], "relaxed_in": "r²SCAN", "starting_structure": "a calculated one from the Open Quantum Materials Database"}, "ground_state": {"method": "r²SCAN", "program": "dft", "energy_above_hull_meV_per_atom": 54, "magnetic_order": "none"}, "notes_on_the_results": {"notes": ["The polar starting structure relaxes into one that isn't polar, and so has nothing to reverse.", "The remaining notes are on the crystal's structure and ground state.", "The crystal's relaxation began in space group P1 with 28 atoms in the primitive cell, and ended within 0.03 Å of the higher symmetry of space group P-1.", "Learned potentials relaxed some other structures of this formula and put them higher, and DFT didn't calculate them, so one may still be lower."]}}